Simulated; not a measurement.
{"formula": "Mg8ZnGa2", "space_group": "C2/m", "property": "optical response and colour of a metal", "method": {"name": "r²SCAN", "program": "dft", "known_error": "In our tests on 21 metals, its reflectance near 633 nm missed the measured one by 4 percentage points in the median, but by 19 to 28 in copper, TiN and AuAl₂, and in an earlier test by 38 in VN."}, "notes": ["The spectrum is that of independent particles, without local fields or spin–orbit coupling. The free electrons' damping isn't calculated, but taken as 0.1 eV. The transitions between bands are smeared by 0.1 eV, and their lifetimes, which would smooth peaks and dips, are left out.", "A reflectance is a flat surface's at normal incidence, and the colour is that of its mirror reflection in daylight. They and ε are means over polarisations. The film is free-standing and has that mean ε, and the sunlight is AM1.5G. The sphere is far smaller than the wavelength, and a value for a range is a mean over photon energy.", "The lowest plasmon is taken as the first energy at which ε₁ rises through zero with an ε₂ under 2, or under 5 if that zero is sharp. The strongest peak of energy loss can lie far higher. Over 8 eV ε₁ often grazes zero, so the plasmon can be many eV wide, and another zero could have counted. Its energy hasn't been tested against measurement."], "structure": {"cell": {"a": 15.764, "b": 4.564, "c": 6.719, "beta": 113.09}, "sites": [["Mg", "4i", 0.0958, 0, 0.4467], ["Mg", "4i", 0.1659, 0, 0.9365], ["Mg", "4i", 0.3101, 0, 0.7235], ["Mg", "4i", 0.4761, 0, 0.2172], ["Zn", "2a", 0, 0, 0], ["Ga", "4i", 0.3207, 0, 0.321]], "relaxed_in": "r²SCAN", "starting_structure": "a calculated one from the Alexandria database"}, "values": {"unscreened_plasma_energy_of_free_electrons_eV": 5.5, "least_unscreened_plasma_energy_over_polarisations_eV": 5.12, "polarisation_of_plasmon_and_onset": "in the direction in which the crystal conducts best", "lowest_plasmon_eV": 11.97, "interband_onset_eV": null, "reflectance_percent": {"450 nm": 81, "550 nm": 78, "633 nm": 76, "650 nm": 75}, "permittivity_at_633_nm": {"ε1": -24, "ε2": 35}, "interband_ε2": {"0.5 eV": 76, "0.75 eV": 40, "1 eV": 48, "1.25 eV": 61, "1.5 eV": 54, "2 eV": 33, "3 eV": 8.5, "5 eV": 1.4}, "plasmonic_quality_−ε1/ε2_at_633_nm": 0.69, "colour_CIELAB": {"L*": 91, "a*": -1, "b*": -2, "C*": 2}, "sunlight_absorbed_by_an_opaque_piece_percent": 24, "daylight_through_a_10_nm_film_percent": 12, "width_of_hyperbolic_range_eV": 0.0, "absorption_of_a_small_sphere_in_water_um2_per_um3": {"400 to 700 nm": 7.1, "700 to 1350 nm": 2.5}, "mean_interband_ε2_from_800_to_2500_nm": 53}, "ground_state": {"method": "r²SCAN", "program": "dft", "energy_above_hull_meV_per_atom": 33, "magnetic_order": "none"}, "notes_on_the_results": {"notes": ["The free electrons' plasma energy is 5.50 eV (5.9 at 9° from a, 5.5 nearly perpendicular to the ab plane and 5.1 along b). The plasmon is given for light polarised in the direction in which the crystal conducts best. With the transitions between bands, the lowest plasmon lies at 11.97 eV, where that polarisation's ε₁ rises through zero and ε₂, with the free electrons' part, is 0.15.", "Up to 8 eV, the mean ε₂ of the transitions between bands has a local peak of 61 at 1.3 eV. For light polarised in the direction in which the crystal conducts best, the ε₂ of the transitions between bands is already over 1 at 0.3 eV, the lowest energy that is looked at, so no onset is given. A clear window, in which it stays under 1 just above the plasmon, is looked for only where the plasmon lies under 5 eV.", "At 633 nm, depending on the polarisation, the reflectance runs from 73 to 79%, a contrast of 5 points by the unrounded values.", "The absorption of a small sphere of it in water has no strong, clear peak between 0.5 and 5 eV, but rises to 127 μm² per μm³ by 5 eV. The sphere's plasmon needs ε₁ near −3.5 and a small ε₂.", "From 0.93 eV to 1.40 eV, ε₁ is negative for one polarisation and positive for another. But to count as hyperbolic it has to be larger in size than ε₂ in both, and no such range is 0.05 eV wide. Within that stretch it comes nearest at 1.12 eV, where ε is −16 + 67i at 3° from a and 9.8 + 48i along b."]}, "run_times": {"this_property": ["r²SCAN single point with independent-particle optics (11 atoms, 300 k-points, 125 bands, k·p interpolation between the k-points): 46 s on 16 vCPUs (AMD EPYC)."]}}